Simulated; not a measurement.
{"formula": "Ge3Si13", "space_group": "P1", "property": "infrared spectrum", "method": {"name": "r²SCAN, from the harmonic vibrations at Γ and the Born charges", "program": "dft", "known_error": "In our tests of r²SCAN on 200 measured infrared and Raman lines of 41 crystals, half of the frequencies were within 1.6% and nine in ten within 7%, soft ones worst, but no intensity was compared with a measurement."}, "notes": ["By symmetry, the optical modes are 93A, seen in both Raman and infrared spectra.", "Only a few kinds of bond are examined in naming a mode's motion, so it may also stretch others.", "The lines are at their harmonic, transverse frequencies. Stability away from Γ wasn't calculated. Intensities are areas, averaged over directions and for a mole of the formula as it's written. A relative one has the largest as 100. Only the main shares of the kinetic energy are given."], "caution": "Some of these results are doubtful; see the notes after them.", "values": {"infrared_active_lines": 93, "strongest_line_cm-1": 166, "its_intensity_km_per_mol": 0.36, "total_intensity_km_per_mol": 7.09, "highest_polar_longitudinal_frequency_cm-1": 507, "lines": [{"frequency_cm-1": 94, "symmetry": "A", "relative_intensity": 2, "raman_active": true, "kinetic_energy": "Ge 56%, Si 44%"}, {"frequency_cm-1": 98, "symmetry": "A", "relative_intensity": 44, "raman_active": true, "kinetic_energy": "Ge 55%, Si 45%"}, {"frequency_cm-1": 104, "symmetry": "A", "relative_intensity": 62, "raman_active": true, "kinetic_energy": "Ge 67%, Si 33%"}, {"frequency_cm-1": 107, "symmetry": "A", "relative_intensity": 9, "raman_active": true, "kinetic_energy": "Ge 59%, Si 41%"}, {"frequency_cm-1": 108, "symmetry": "A", "relative_intensity": 76, "raman_active": true, "kinetic_energy": "Ge 60%, Si 40%"}, {"frequency_cm-1": 116, "symmetry": "A", "relative_intensity": 4, "raman_active": true, "kinetic_energy": "Ge 64%, Si 36%"}, {"frequency_cm-1": 119, "symmetry": "A", "relative_intensity": 7, "raman_active": true, "kinetic_energy": "Ge 65%, Si 35%"}, {"frequency_cm-1": 123, "symmetry": "A", "relative_intensity": 5, "raman_active": true, "kinetic_energy": "Ge 61%, Si 39%"}, {"frequency_cm-1": 127, "symmetry": "A", "relative_intensity": 15, "raman_active": true, "kinetic_energy": "Ge 53%, Si 47%"}, {"frequency_cm-1": 128, "symmetry": "A", "relative_intensity": 21, "raman_active": true, "kinetic_energy": "Ge 56%, Si 44%"}, {"frequency_cm-1": 133, "symmetry": "A", "relative_intensity": 16, "raman_active": true, "kinetic_energy": "Ge 51%, Si 49%"}, {"frequency_cm-1": 136, "symmetry": "A", "relative_intensity": 58, "raman_active": true, "kinetic_energy": "Ge 52%, Si 48%"}, {"frequency_cm-1": 140, "symmetry": "A", "relative_intensity": 86, "raman_active": true, "kinetic_energy": "Si 66%, Ge 34%"}, {"frequency_cm-1": 141, "symmetry": "A", "relative_intensity": 10, "raman_active": true, "kinetic_energy": "Si 53%, Ge 47%"}, {"frequency_cm-1": 142, "symmetry": "A", "relative_intensity": 14, "raman_active": true, "kinetic_energy": "Si 63%, Ge 37%"}, {"frequency_cm-1": 150, "symmetry": "A", "relative_intensity": 8, "raman_active": true, "kinetic_energy": "Si 63%, Ge 37%"}, {"frequency_cm-1": 159, "symmetry": "A", "relative_intensity": 5, "raman_active": true, "kinetic_energy": "Si 86%"}, {"frequency_cm-1": 161, "symmetry": "A", "relative_intensity": 5, "raman_active": true, "kinetic_energy": "Si 95%"}, {"frequency_cm-1": 165, "symmetry": "A", "relative_intensity": 7, "raman_active": true, "kinetic_energy": "Si 84%, Ge 16%"}, {"frequency_cm-1": 166, "symmetry": "A", "relative_intensity": 100, "raman_active": true, "kinetic_energy": "Si 85%"}, {"frequency_cm-1": 170, "symmetry": "A", "relative_intensity": 45, "raman_active": true, "kinetic_energy": "Si 77%, Ge 23%"}, {"frequency_cm-1": 176, "symmetry": "A", "relative_intensity": 22, "raman_active": true, "kinetic_energy": "Si 82%, Ge 18%"}, {"frequency_cm-1": 178, "symmetry": "A", "relative_intensity": 75, "raman_active": true, "kinetic_energy": "Si 81%, Ge 19%"}, {"frequency_cm-1": 182, "symmetry": "A", "relative_intensity": 20, "raman_active": true, "kinetic_energy": "Si 88%"}, {"frequency_cm-1": 185, "symmetry": "A", "relative_intensity": 10, "raman_active": true, "kinetic_energy": "Si 90%"}, {"frequency_cm-1": 188, "symmetry": "A", "relative_intensity": 10, "raman_active": true, "kinetic_energy": "Si 77%, Ge 23%"}, {"frequency_cm-1": 190, "symmetry": "A", "relative_intensity": 58, "raman_active": true, "kinetic_energy": "Si 87%"}, {"frequency_cm-1": 199, "symmetry": "A", "relative_intensity": 0, "raman_active": true, "kinetic_energy": "Si 97%"}, {"frequency_cm-1": 203, "symmetry": "A", "relative_intensity": 7, "raman_active": true, "kinetic_energy": "Si 91%"}, {"frequency_cm-1": 206, "symmetry": "A", "relative_intensity": 19, "raman_active": true, "kinetic_energy": "Si 87%"}, {"frequency_cm-1": 211, "symmetry": "A", "relative_intensity": 15, "raman_active": true, "kinetic_energy": "Si 91%"}, {"frequency_cm-1": 221, "symmetry": "A", "relative_intensity": 20, "raman_active": true, "kinetic_energy": "Si 95%"}, {"frequency_cm-1": 237, "symmetry": "A", "relative_intensity": 6, "raman_active": true, "kinetic_energy": "Ge 60%, Si 40%"}, {"frequency_cm-1": 247, "symmetry": "A", "relative_intensity": 21, "raman_active": true, "kinetic_energy": "Si 74%, Ge 26%"}, {"frequency_cm-1": 255, "symmetry": "A", "relative_intensity": 23, "raman_active": true, "kinetic_energy": "Ge 50%, Si 50%"}, {"frequency_cm-1": 267, "symmetry": "A", "relative_intensity": 3, "raman_active": true, "kinetic_energy": "Si 62%, Ge 38%"}, {"frequency_cm-1": 268, "symmetry": "A", "relative_intensity": 2, "raman_active": true, "kinetic_energy": "Si 81%, Ge 19%"}, {"frequency_cm-1": 274, "symmetry": "A", "relative_intensity": 4, "raman_active": true, "kinetic_energy": "Si 70%, Ge 30%"}, {"frequency_cm-1": 275, "symmetry": "A", "relative_intensity": 4, "raman_active": true, "kinetic_energy": "Si 51%, Ge 49%"}, {"frequency_cm-1": 286, "symmetry": "A", "relative_intensity": 7, "raman_active": true, "kinetic_energy": "Si 78%, Ge 22%"}, {"frequency_cm-1": 299, "symmetry": "A", "relative_intensity": 0, "raman_active": true, "kinetic_energy": "Si 85%"}, {"frequency_cm-1": 302, "symmetry": "A", "relative_intensity": 7, "raman_active": true, "kinetic_energy": "Si 80%, Ge 20%"}, {"frequency_cm-1": 318, "symmetry": "A", "relative_intensity": 3, "raman_active": true, "kinetic_energy": "Si 86%"}, {"frequency_cm-1": 320, "symmetry": "A", "relative_intensity": 23, "raman_active": true, "kinetic_energy": "Si 89%"}, {"frequency_cm-1": 322, "symmetry": "A", "relative_intensity": 8, "raman_active": true, "kinetic_energy": "Si 87%"}, {"frequency_cm-1": 329, "symmetry": "A", "relative_intensity": 8, "raman_active": true, "kinetic_energy": "Si 81%, Ge 19%", "motion": "stretches Ge–Si"}, {"frequency_cm-1": 340, "symmetry": "A", "relative_intensity": 35, "raman_active": true, "kinetic_energy": "Si 82%, Ge 18%", "motion": "stretches Ge–Si"}, {"frequency_cm-1": 344, "symmetry": "A", "relative_intensity": 6, "raman_active": true, "kinetic_energy": "Si 77%, Ge 23%", "motion": "stretches Ge–Si"}, {"frequency_cm-1": 351, "symmetry": "A", "relative_intensity": 28, "raman_active": true, "kinetic_energy": "Si 85%", "motion": "stretches Ge–Si"}, {"frequency_cm-1": 361, "symmetry": "A", "relative_intensity": 2, "raman_active": true, "kinetic_energy": "Si 91%", "motion": "stretches Ge–Si and Si–Si"}, {"frequency_cm-1": 364, "symmetry": "A", "relative_intensity": 9, "raman_active": true, "kinetic_energy": "Si 92%"}, {"frequency_cm-1": 371, "symmetry": "A", "relative_intensity": 3, "raman_active": true, "kinetic_energy": "Si 90%", "motion": "stretches Ge–Si"}, {"frequency_cm-1": 382, "symmetry": "A", "relative_intensity": 19, "raman_active": true, "kinetic_energy": "Si 94%"}, {"frequency_cm-1": 384, "symmetry": "A", "relative_intensity": 83, "raman_active": true, "kinetic_energy": "Si 85%", "motion": "stretches Ge–Si"}, {"frequency_cm-1": 387, "symmetry": "A", "relative_intensity": 7, "raman_active": true, "kinetic_energy": "Si 89%", "motion": "stretches Ge–Si"}, {"frequency_cm-1": 392, "symmetry": "A", "relative_intensity": 37, "raman_active": true, "kinetic_energy": "Si 84%, Ge 16%", "motion": "stretches Ge–Si"}, {"frequency_cm-1": 393, "symmetry": "A", "relative_intensity": 8, "raman_active": true, "kinetic_energy": "Si 93%"}, {"frequency_cm-1": 396, "symmetry": "A", "relative_intensity": 95, "raman_active": true, "kinetic_energy": "Si 83%, Ge 17%", "motion": "stretches Ge–Si"}, {"frequency_cm-1": 398, "symmetry": "A", "relative_intensity": 12, "raman_active": true, "kinetic_energy": "Si 84%, Ge 16%", "motion": "stretches Ge–Si"}, {"frequency_cm-1": 401, "symmetry": "A", "relative_intensity": 8, "raman_active": true, "kinetic_energy": "Si 93%", "motion": "stretches Ge–Si and Si–Si"}, {"frequency_cm-1": 413, "symmetry": "A", "relative_intensity": 17, "raman_active": true, "kinetic_energy": "Si 92%", "motion": "stretches Ge–Si and Si–Si"}, {"frequency_cm-1": 414, "symmetry": "A", "relative_intensity": 17, "raman_active": true, "kinetic_energy": "Si 92%", "motion": "stretches Ge–Si and Si–Si"}, {"frequency_cm-1": 414, "symmetry": "A", "relative_intensity": 56, "raman_active": true, "kinetic_energy": "Si 94%", "motion": "stretches Si–Si and Ge–Si"}, {"frequency_cm-1": 422, "symmetry": "A", "relative_intensity": 6, "raman_active": true, "kinetic_energy": "Si 92%", "motion": "stretches Ge–Si and Si–Si"}, {"frequency_cm-1": 429, "symmetry": "A", "relative_intensity": 35, "raman_active": true, "kinetic_energy": "Si 92%", "motion": "stretches Ge–Si and Si–Si"}, {"frequency_cm-1": 434, "symmetry": "A", "relative_intensity": 12, "raman_active": true, "kinetic_energy": "Si 96%", "motion": "stretches Si–Si"}, {"frequency_cm-1": 438, "symmetry": "A", "relative_intensity": 7, "raman_active": true, "kinetic_energy": "Si 96%", "motion": "stretches Si–Si"}, {"frequency_cm-1": 442, "symmetry": "A", "relative_intensity": 13, "raman_active": true, "kinetic_energy": "Si 96%", "motion": "stretches Si–Si"}, {"frequency_cm-1": 443, "symmetry": "A", "relative_intensity": 5, "raman_active": true, "kinetic_energy": "Si 98%", "motion": "stretches Si–Si"}, {"frequency_cm-1": 446, "symmetry": "A", "relative_intensity": 30, "raman_active": true, "kinetic_energy": "Si 98%", "motion": "stretches Si–Si"}, {"frequency_cm-1": 456, "symmetry": "A", "relative_intensity": 10, "raman_active": true, "kinetic_energy": "Si 98%", "motion": "stretches Si–Si"}, {"frequency_cm-1": 461, "symmetry": "A", "relative_intensity": 38, "raman_active": true, "kinetic_energy": "Si 98%", "motion": "stretches Si–Si"}, {"frequency_cm-1": 464, "symmetry": "A", "relative_intensity": 14, "raman_active": true, "kinetic_energy": "Si 100%", "motion": "stretches Si–Si"}, {"frequency_cm-1": 466, "symmetry": "A", "relative_intensity": 4, "raman_active": true, "kinetic_energy": "Si 99%", "motion": "stretches Si–Si"}, {"frequency_cm-1": 468, "symmetry": "A", "relative_intensity": 54, "raman_active": true, "kinetic_energy": "Si 99%", "motion": "stretches Si–Si"}, {"frequency_cm-1": 469, "symmetry": "A", "relative_intensity": 17, "raman_active": true, "kinetic_energy": "Si 99%", "motion": "stretches Si–Si"}, {"frequency_cm-1": 471, "symmetry": "A", "relative_intensity": 18, "raman_active": true, "kinetic_energy": "Si 100%", "motion": "stretches Si–Si"}, {"frequency_cm-1": 472, "symmetry": "A", "relative_intensity": 28, "raman_active": true, "kinetic_energy": "Si 100%", "motion": "stretches Si–Si"}, {"frequency_cm-1": 473, "symmetry": "A", "relative_intensity": 12, "raman_active": true, "kinetic_energy": "Si 100%", "motion": "stretches Si–Si"}, {"frequency_cm-1": 474, "symmetry": "A", "relative_intensity": 28, "raman_active": true, "kinetic_energy": "Si 100%", "motion": "stretches Si–Si"}, {"frequency_cm-1": 475, "symmetry": "A", "relative_intensity": 21, "raman_active": true, "kinetic_energy": "Si 100%", "motion": "stretches Si–Si"}, {"frequency_cm-1": 476, "symmetry": "A", "relative_intensity": 1, "raman_active": true, "kinetic_energy": "Si 100%", "motion": "stretches Si–Si"}, {"frequency_cm-1": 477, "symmetry": "A", "relative_intensity": 32, "raman_active": true, "kinetic_energy": "Si 100%", "motion": "stretches Si–Si"}, {"frequency_cm-1": 477, "symmetry": "A", "relative_intensity": 17, "raman_active": true, "kinetic_energy": "Si 99%", "motion": "stretches Si–Si"}, {"frequency_cm-1": 479, "symmetry": "A", "relative_intensity": 3, "raman_active": true, "kinetic_energy": "Si 100%", "motion": "stretches Si–Si"}, {"frequency_cm-1": 481, "symmetry": "A", "relative_intensity": 8, "raman_active": true, "kinetic_energy": "Si 100%", "motion": "stretches Si–Si"}, {"frequency_cm-1": 483, "symmetry": "A", "relative_intensity": 3, "raman_active": true, "kinetic_energy": "Si 100%", "motion": "stretches Si–Si"}, {"frequency_cm-1": 485, "symmetry": "A", "relative_intensity": 12, "raman_active": true, "kinetic_energy": "Si 100%", "motion": "stretches Si–Si"}, {"frequency_cm-1": 489, "symmetry": "A", "relative_intensity": 25, "raman_active": true, "kinetic_energy": "Si 100%", "motion": "stretches Si–Si"}, {"frequency_cm-1": 490, "symmetry": "A", "relative_intensity": 31, "raman_active": true, "kinetic_energy": "Si 100%", "motion": "stretches Si–Si"}, {"frequency_cm-1": 504, "symmetry": "A", "relative_intensity": 17, "raman_active": true, "kinetic_energy": "Si 99%", "motion": "stretches Si–Si"}, {"frequency_cm-1": 506, "symmetry": "A", "relative_intensity": 42, "raman_active": true, "kinetic_energy": "Si 99%", "motion": "stretches Si–Si"}, {"frequency_cm-1": 507, "symmetry": "A", "relative_intensity": 22, "raman_active": true, "kinetic_energy": "Si 99%", "motion": "stretches Si–Si"}]}, "structure": {"cell": {"a": 6.714, "b": 8.667, "c": 12.257, "alpha": 106.43, "beta": 90, "gamma": 104.97}, "sites": [["Ge", "1a", 0, 0, 0], ["Ge", "1a", 0.0032, 0.497, 0.2536], ["Ge", "1a", 0.1283, 0.8701, 0.1274], ["Ge", "1a", 0.1905, 0.0639, 0.3193], ["Ge", "1a", 0.3793, 0.6246, 0.8759], ["Ge", "1a", 0.8143, 0.4341, 0.9385], ["Si", "1a", 0.0653, 0.1853, 0.6891], ["Si", "1a", 0.0655, 0.6875, 0.4431], ["Si", "1a", 0.13, 0.3708, 0.8758], ["Si", "1a", 0.1901, 0.5599, 0.5647], ["Si", "1a", 0.2516, 0.7503, 0.7496], ["Si", "1a", 0.2558, 0.2512, 0.0017], ["Si", "1a", 0.3173, 0.9346, 0.4436], ["Si", "1a", 0.3197, 0.4359, 0.189], ["Si", "1a", 0.3789, 0.1247, 0.6286], ["Si", "1a", 0.4431, 0.3147, 0.3156], ["Si", "1a", 0.4449, 0.8107, 0.0662], ["Si", "1a", 0.5025, 0.9987, 0.7522], ["Si", "1a", 0.5033, 0.4998, 0.5024], ["Si", "1a", 0.5612, 0.1819, 0.9396], ["Si", "1a", 0.566, 0.6866, 0.1912], ["Si", "1a", 0.6273, 0.3732, 0.626], ["Si", "1a", 0.6268, 0.8721, 0.3786], ["Si", "1a", 0.6854, 0.0616, 0.0664], ["Si", "1a", 0.6932, 0.5614, 0.8108], ["Si", "1a", 0.7492, 0.2452, 0.2538], ["Si", "1a", 0.7527, 0.7488, 0.5031], ["Si", "1a", 0.8139, 0.937, 0.6888], ["Si", "1a", 0.8719, 0.123, 0.3798], ["Si", "1a", 0.8734, 0.6217, 0.1282], ["Si", "1a", 0.9395, 0.8102, 0.8105], ["Si", "1a", 0.9394, 0.3113, 0.5655]], "relaxed_in": "r²SCAN", "starting_structure": "a calculated one from the Open Quantum Materials Database"}, "ground_state": {"method": "r²SCAN", "program": "dft", "energy_above_hull_meV_per_atom": 5, "magnetic_order": "none"}, "notes_on_the_results": {"notes": ["The second strongest line, at 396 cm⁻¹, is 95% as strong as the strongest, so a small error could make them change places.", "The Born charges, as means over directions and each element's atoms, are 0.05 for Ge and −0.01 for Si.", "The remaining notes are on the crystal's structure and ground state.", "At its size, the gap in r²SCAN is typically 20 to 40% too narrow, by our tests, and can be under half the real one."]}, "run_times": {"this_property": ["r²SCAN DFPT Γ-point phonons, permittivity and Born charges with their ground state (32 atoms, 40 k-points, 140-point k-mesh for the density and further k-points of its own for the field's response): 8.8 min on 16 vCPUs (AMD EPYC)."]}}